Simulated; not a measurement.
{"formula": "PdAu5Ga4", "space_group": "C2/m", "property": "plasma frequency and Fermi velocity", "method": {"name": "r²SCAN", "program": "The DFT code and BoltzTraP2 26.3.1", "known_error": "In our tests on 28 metals, its plasma frequencies missed the measured ones by 13% in the median and were mostly too high, most of all in the magnets Fe and FeSn, at 1.7 and 2.6 times the measured."}, "notes": ["BoltzTraP2 interpolated the bands from 2563 irreducible k-points. The sums over the Fermi surface are at 300 K, without spin–orbit coupling. The plasma frequency is Drude's, unscreened. All electrons are taken to have one mean free path λ, which isn't calculated. Correlations that make electrons heavier are left out."], "structure": {"cell": {"a": 18.424, "b": 3.572, "c": 5.586, "beta": 100.25}, "sites": [["Pd", "2a", 0, 0, 0], ["Au", "2c", 0, 0, 0.5], ["Au", "4i", 0.2953, 0, 0.8869], ["Au", "4i", 0.3142, 0, 0.3983], ["Ga", "4i", 0.1221, 0, 0.2935], ["Ga", "4i", 0.4258, 0, 0.1803]], "relaxed_in": "r²SCAN", "starting_structure": "a calculated one from the Alexandria database"}, "values": {"plasma_frequency_eV": 5.74, "rms_fermi_velocity_1e5_m_per_s": 7.89, "resistivity_times_mean_free_path_1e-16_ohm_m2": 12.8, "lowest_plasma_frequency_eV": 5.14, "highest_plasma_frequency_eV": 6.16, "resistivity_times_mean_free_path_along_best_axis_1e-16_ohm_m2": 11.5, "resistivity_times_mean_free_path_along_worst_axis_1e-16_ohm_m2": 16.0}, "ground_state": {"method": "r²SCAN", "program": "dft", "energy_above_hull_meV_per_atom": 30, "magnetic_order": "none"}, "notes_on_the_results": {"notes": ["The plasma frequency is 6.16 eV along b, 5.89 at 34° from the normal to the ab plane and 5.14 at 18° from [10−1], with a root mean square of 5.74. On their own k-mesh, these sums have 0.37 states per eV and atom at the Fermi level.", "The resistivity times λ is 11.5 × 10⁻¹⁶ Ω m² at 6° from the normal to the ab plane, 11.7 along b and 16.0 at 6° from a, with a harmonic mean of 12.8."]}, "run_times": {"this_property": ["r²SCAN single point with band energies, 9 runs (10 atoms, 288 k-points): from 15 s (bands at 138 k-points) to 36 s (bands at 1,006 k-points) on 16 vCPUs (AMD EPYC), summing to 3.8 min.", "BoltzTraP2, band interpolation and Boltzmann transport, 4 runs (10 atoms, 6 bands): from 10 s (138 irreducible k-points) to 33 s (2,563 irreducible k-points) on 4 vCPUs (Intel Xeon), summing to 68 s.", "Together these used 66 vCPU-minutes."]}}